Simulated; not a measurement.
{"formula": "TlMnF6", "space_group": "P-1", "property": "orbital make-up of the electronic states", "method": {"name": "r²SCAN+U (U = 1.7 eV on Mn), with Löwdin's projections of the states", "program": "our DFT code", "known_error": "In our tests on eleven compounds of Cr to Ni, VASP's U, which acts on other orbitals than our DFT code's, gave the d states 1 to 9 points more of the valence edge, in one made the lowest empty state another band's, and moved the d states' centre up by up to 0.4 eV and the anion's p down by up to 0.6 in the five where those were compared, while another choice of orbitals often changes a share by 10 to 60% of itself."}, "notes": ["Our DFT code projects the states on free atoms' orbitals, made orthogonal by Löwdin's method, and our own script averages over energy, so counts and shares are approximate.", "A shell's centre is the mean energy of the middle 80% of its filled states, over all its element's atoms, and its marks are the means around their 10% and 90% points. Its count includes its share of the bonds, so a formally empty shell has one too.", "What a shell has below the lowest energy that is counted, as in the 2s bands of N, O and F, is left out, so its count can be short.", "Energies are from the valence-band top, and states are counted down to −12 eV, or −17 for Tl 6s. A shell may have gaps between its marks, so its centre is a mean and needn't be a level. Weight in a distant band can pull a mark far out, and the centre too.", "The U lowers the filled states of the shell that it acts on and raises the empty ones, so these figures depend on its size.", "The shares of the highest filled and the lowest empty state are means over any states that are degenerate with them. Those within 0.3 eV can differ, since a flatter band nearby can outweigh that state.", "The rest of the states lies in shells that aren't named, such as most elements' outer s, or in no orbital, as between the atoms. Most metals' empty p shells aren't projected on, so their neighbours' counts and shares take in part of that weight.", "These states are calculated without spin–orbit coupling, which would split Tl 6p.", "The remaining notes are on the crystal's structure and ground state.", "In our tests on five chlorides and bromides, the gap in r²SCAN with a U was up to 1.5 eV too narrow. We have tested no fluoride, whose gap may be several eV too narrow.", "r²SCAN+U can choose the wrong magnetic order, or give one to a crystal that really has none."], "caution": "The crystal's structure or ground state is in some doubt; see the notes after the results.", "structure": {"cell": {"a": 5.066, "b": 5.15, "c": 5.579, "alpha": 65.61, "beta": 63.41, "gamma": 62.55}, "sites": [["Tl", "1a", 0, 0, 0], ["Mn", "1h", 0.5, 0.5, 0.5], ["F", "2i", 0.1334, 0.4138, 0.7327], ["F", "2i", 0.2565, 0.8905, 0.2524], ["F", "2i", 0.4257, 0.7273, 0.7242]], "relaxed_in": "r²SCAN+U (U = 1.7 eV on Mn)", "starting_structure": "a calculated one from the Alexandria database"}, "values": {"filled_shells": {"Tl 6s": {"electrons_per_atom": 0.6, "centre_eV": -6.24, "lower_mark_eV": -6.8, "upper_mark_eV": -2.9}, "Tl 6p": {"electrons_per_atom": 0.5, "centre_eV": -4.26, "lower_mark_eV": -5.5, "upper_mark_eV": -2.6}, "Mn 3d": {"electrons_per_atom": 4.7, "centre_eV": -3.39, "lower_mark_eV": -5.5, "upper_mark_eV": -0.7}, "F 2p": {"electrons_per_atom": 5.6, "centre_eV": -3.29, "lower_mark_eV": -5.5, "upper_mark_eV": -2.0}}, "shares_within_0.3_eV_of_the_valence_band_top_percent": {"Mn 3d": 52, "F 2p": 41, "Tl 6s": 2, "Tl 6p": 1, "the rest": 4}, "shares_within_0.3_eV_of_the_conduction_band_bottom_percent": {"Mn 3d": 52, "F 2p": 27, "Tl 6s": 15, "the rest": 6}, "shares_of_the_highest_filled_state_percent": {"Mn 3d": 54, "F 2p": 41, "Tl 6p": 1, "the rest": 4}, "shares_of_the_lowest_empty_state_percent": {"Mn 3d": 50, "F 2p": 26, "Tl 6s": 18, "the rest": 7}}, "ground_state": {"method": "r²SCAN+U", "program": "our DFT code", "energy_above_hull_meV_per_atom": 24, "magnetic_order": "antiferromagnetic"}, "notes_on_the_results": {"notes": ["The remaining notes are on the crystal's structure and ground state.", "The electrons with a U may settle in several states, and this is the lowest that a search found in this cell."]}, "run_times": {"this_property": ["Our DFT code, r²SCAN+U single point with density of states (16 atoms, 100 k-points, 770-point k-mesh for the density of states, spin-polarised): 56 s on 16 vCPUs (AMD EPYC)."]}}